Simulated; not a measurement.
{"fragment": "SiCl2F", "formula": "SiCl2F", "face": "C49-TiSi₂(021)", "about": "Part of a network of reactions for the thermal atomic layer deposition of TiSi2 on itself. The slab was cut from the crystal at rev-vdW-DF2's lattice (a = 3.537, b = 13.585, c = 3.572 Å), and is 8.6 Å thick, with its lowest 56% of atoms held and Si outermost. In rev-vdW-DF2 it had the lowest surface energy, by only 0.1%, of 34 endings of 9 low-index faces that aren't polar, each in its smallest cell, at chemical potentials midway between those of the film's equilibria with its two neighbouring solids. In rev-vdW-DF2's tests of this slab with Cl, CO and an adatom, a finer k-mesh than the energies' moved an energy of adsorption by up to 0.010 eV (0.7%), a wider cell (where the site was the same) by 0.01 eV (0.8%), and more held layers by 0.04 eV (3.3%), where the percentages are of those energies' mean size. By rev-vdW-DF2's static energies this ending would take up more Si even at the film's Si-poor limit, so a lone fragment here binds to a face that would probably be partly covered. The solid TiSi2 of a cycle's reactions is the usual form, against which this one's static energy is -0.015 eV an atom in rev-vdW-DF2. The film is taken to be this form of the crystal, though it may grow in another, or be amorphous.", "method": "Plane-wave PAW DFT. rev-vdW-DF2 made the structures and vibrations, from starts that learned potentials proposed, and r²SCAN+rVV10, optB88-vdW and RPBE are single points on those structures. optB88-vdW is close kin to rev-vdW-DF2, so their agreement shows little, and RPBE has no dispersion, so it binds large fragments too weakly. A star marks what is adsorbed. Each fragment is alone in its cell on a clean face, where a film that grows is crowded and rough. Energies are electronic, with no zero-point energy unless they say so. The slab is Ti30Si60, with its lowest 50 atoms held, in a cell of 1.36 nm² by 25 Å, with a dipole correction. Its k-mesh is 2×2 shifted for structures and 3×3 for energies, which are extrapolated from a Gaussian smearing of 0.2 eV. Each energy had a search for lower electronic states. rev-vdW-DF2's also tested for a magnet, and the other methods have spin only where it found one. Free molecules and solids were relaxed in rev-vdW-DF2 too, in cells and meshes of their own, and each method has one cutoff for them and the slab. Atoms count as bonded within 1.22 times the sum of their covalent radii plus 0.1 Å, and hollows of different stacking aren't told apart. Wavenumbers are with the slab held still, so by the reduced mass the stretch of a bond to one of its atoms is too low, by up to about half where that atom is much the lighter.", "search": "The learned potential PET-MAD relaxed 112 starts, which were made by docking it at random sites. It then tried 64 changes to the lowest. Another learned potential relaxed 144 more starts. DFT relaxed 4 of the proposed structures.", "known_errors": ["Against 9 binding energies of H, O and small molecules on Ru, Rh and Ir, derived from measurements, the mean absolute error was 0.33 eV (29% of the mean size) in rev-vdW-DF2, 0.49 (43%) in r²SCAN+rVV10, 0.33 (29%) in optB88-vdW and 0.29 (25%) in RPBE. In rev-vdW-DF2, all of them were too strong. RPBE's error is mostly that of NH₃ and two alkanes, which it binds too weakly or not at all. In rev-vdW-DF2, 7 differences between them of over 0.2 eV (0.61 on average) were 25% off, and 100% had the right sign. So rev-vdW-DF2 missed our pass mark (0.2 eV and 25%, with differences under 50% off and 85% right in sign). Trends between faces are barely tested. No measured case had a halogen, a precursor or a large ligand, or was on Mo or a compound.", "A random 75 early fragments were searched again, about three times as hard and from another seed. In rev-vdW-DF2 that found a state over 0.1 eV lower (3% of a mean formation energy) in 6 of them, by at most 0.8 eV. The larger ones among them had had about 50 to 65 starts on PET-MAD, where later ones have 112."], "first_starts_that_became_something_else_on_PET-MAD": {"SiClF* + Cl*": 41, "SiCl2* + F*": 2, "SiCl* + Cl* + F*": 2}, "formation_energy_eV": {"reaction": "HF(g) + SiH4(g) + 2 HCl(g) → SiCl2F* + 3.5 H2(g)", "rev-vdW-DF2": -3.62, "r²SCAN+rVV10": -3.86, "optB88-vdW": -3.77, "RPBE": -2.65, "range": "1.21 eV, 35% of their mean size (0.24 eV without RPBE)", "signs": "agree"}, "in_rev-vdW-DF2": {"bonded": "Si to 1 Si", "bonds_to_the_slab_Å": {"Si2–Si(s)": [2.34]}, "own_bonds_Å": {"F1–Si2": 1.62, "Si2–Cl3": 2.06, "Si2–Cl4": 2.06}, "bader_charge_e": -0.32, "bader_charges_e": {"F1": -0.88, "Si2": 2.02, "Cl3": -0.73, "Cl4": -0.73}, "work_function_eV": {"clean": 4.95, "with_it": 5.08}, "largest_move_of_a_slab_atom_Å": 0.22, "wavenumbers_cm-1": "21 28 41 93 104 136 187 232 321 509 549 804", "poses_and_their_eV_above_it_on_the_structures_mesh": [["Si to 1 Si", 0.0], ["Si to 1 Si", 0.02]], "structure_Å": "F1 0.00 0.00 1.97; Si2 -1.05 -1.23 1.84; Cl3 -2.74 -0.65 2.86; Cl4 -0.22 -2.80 2.87; Si(s) -1.47 -1.72 -0.41"}, "run_times": ["a search for a fragment's poses with the learned potential PET-MAD (94 atoms): 467 s on 16 vCPUs (AMD EPYC).", "relaxations with a learned potential, and not DFT (94 atoms): 18 s on one shared H100.", "rev-vdW-DF2 relaxation of a slab, 5 runs (90 to 94 atoms): 52 to 199 s each on 16 vCPUs (AMD EPYC, Intel Xeon).", "rev-vdW-DF2 single point on a slab, with a search for lower electronic states, 3 runs (90 to 94 atoms): 31 to 550 s each on 16 vCPUs (AMD EPYC, Intel Xeon).", "r²SCAN+rVV10 single point on a slab, with a search for lower electronic states, 2 runs (90 to 94 atoms): 119 to 302 s each on 16 vCPUs (AMD EPYC, Intel Xeon).", "optB88-vdW single point on a slab, with a search for lower electronic states, 2 runs (90 to 94 atoms): 33 to 45 s each on 16 vCPUs (AMD EPYC).", "RPBE single point on a slab, with a search for lower electronic states, 2 runs (90 to 94 atoms): 44 to 137 s each on 16 vCPUs (AMD EPYC, Intel Xeon).", "rev-vdW-DF2 force constants of an adsorbate by finite differences in the DFT code (94 atoms): 474 s on 16 vCPUs (Intel Xeon)."]}